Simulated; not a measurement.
{"formula": "Rb2AgInF6", "space_group": "Fm-3m", "property": "band gap", "method": {"name": "HSE06, without phonons or spin–orbit coupling, but for the values that name the coupling", "program": "dft", "known_error": "In our tests on 80 compounds of Cu or Ag, HSE06 missed the measured gap by 0.35 eV on average, and was usually too narrow."}, "structure": {"cell": {"a": 8.918}, "sites": [["Rb", "8c", 0.25, 0.25, 0.25], ["Ag", "4a", 0, 0, 0], ["In", "4b", 0.5, 0.5, 0.5], ["F", "24e", 0.2675, 0, 0]], "relaxed_in": "r²SCAN", "starting_structure": "a calculated one from the Materials Project"}, "values": {"band_gap_eV": 3.73, "gap_type": "direct", "valence_top_at": "Γ", "conduction_bottom_at": "Γ", "least_direct_gap_eV": 3.73, "band_gap_with_spin_orbit_eV": 3.68}, "ground_state": {"method": "r²SCAN", "program": "dft", "energy_above_hull_meV_per_atom": 0, "band_gap_eV": 2.35, "magnetic_order": "none"}, "notes_on_the_results": {"notes": ["The valence bands are as high at X, to within 0.01 eV.", "The gap with spin–orbit coupling is HSE06's, less the 0.05 eV that the coupling takes from the gap in r²SCAN on this structure."]}, "run_times": {"this_property": ["HSE06 single point (10 atoms, 4×4×4 k-mesh): 10 s on 16 vCPUs (AMD EPYC).", "r²SCAN+SOC single point with band energies (10 atoms, 4×4×4 k-mesh, with a search for the band edges over many further k-points): 7 s on 16 vCPUs (AMD EPYC).", "Together these used 4.5 vCPU-minutes.", "Of these, the runs added for a study of the band edges with spin–orbit coupling (methods run: r²SCAN+SOC) used 1.9 vCPU-minutes.", "A calculation may also rest on runs that weren't added for it."]}}